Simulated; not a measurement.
{"formula": "Sr2ScSbO6", "space_group": "P2_1/c", "property": "point defect", "of": {"defect": "W on Sb's site"}, "method": {"name": "HSE06 supercell at one k-point, with the atoms held where r²SCAN left them after a search in PBEsol, and corrected for its size", "program": "VASP 6.6.1, with our DFT code for the band gap and the permittivities, and pydefect 0.10.1 for the correction"}, "notes": ["Charges from +1 to −3 were calculated, in a supercell of 80 atoms whose images lie 11.4 Å apart. There, at one mean-value k-point, away from Γ, VASP relaxed 20 defect structures with PBEsol, and then, with r²SCAN, the best at each charge that the defect held. A relaxation stops, often at its first step in the second functional, once it is predicted to gain under 4 meV more in the first or 8 meV in the second, and that gain is counted. One that runs out of steps may have up to 50 meV left. The size correction (after Kumagai and Oba) uses a static permittivity of 18 to 21 by axis.", "Where W has a partly filled d or f shell, its levels are less sure, since its structures and spins come from semilocal functionals, and a hybrid too can misplace such a shell.", "Each charge's spin was chosen at a k-point that splits degenerate levels, and in PBEsol unless another came close there, so a higher one may be the true one. Only the nearest neighbours are listed, so longer bonds may be left out.", "Spin–orbit coupling is left out, though it is strong in the 5d shell of W, so any level or spin that involves that shell is less sure.", "The remaining notes are on the crystal's structure and ground state.", "The gap in r²SCAN is typically 20 to 30% too narrow, by our tests."], "caution": "Some of these results are doubtful; see the notes after them.", "structure": {"cell": {"a": 5.7, "b": 5.689, "c": 9.848, "beta": 125.3}, "sites": [["Sr", "4e", 0.254, 0.0167, 0.7503], ["Sc", "2a", 0, 0, 0], ["Sb", "2d", 0.5, 0, 0.5], ["O", "4e", 0.2001, 0.0074, 0.2568], ["O", "4e", 0.2641, 0.7212, 0.0296], ["O", "4e", 0.3098, 0.2333, 0.0297]], "relaxed_in": "r²SCAN", "starting_structure": "a calculated one from the Materials Project"}, "values": {"host_band_gap_eV": 5.71, "stable_charges": null, "transition_levels": [{"charges": "+1/0", "above_valence_band_eV": 3.83, "below_conduction_band_eV": 1.88}, {"charges": "0/-1", "above_valence_band_eV": 4.4, "below_conduction_band_eV": 1.31}, {"charges": "-1/-3", "above_valence_band_eV": null, "below_conduction_band_eV": null}]}, "ground_state": {"method": "r²SCAN", "program": "our DFT code", "energy_above_hull_meV_per_atom": 0, "magnetic_order": "none"}, "notes_on_the_results": {"notes": ["VASP then ran HSE06 on five of the defect's structures and on the perfect cell, with the atoms held. Those are the states that were stable in r²SCAN or might become so, with any other spin that lay lowest in PBEsol but that neither of the two could hold, and the hybrid hasn't tested any other charge. The valence-band top is the perfect cell's highest level, moved by r²SCAN's step from its k-point to the true top, and the gap of 5.7 eV is HSE06's by our DFT code. These values leave out spin–orbit coupling, which hardly changes the ground state's gap.", "The study in r²SCAN has these doubts. At a charge of −3, but for the move of the conduction-band bottom to HSE06's, electrons are bound hardly more deeply than in the perfect crystal, if at all, and may lie on the host. So that charge isn't counted. Whether a charge more negative than −1 is stable isn't known, since that turns on an energy that this method can't give. The hybrid ran only on its structures, so a level beside a charge of −3 isn't settled here either.", "As the Fermi level rises through the gap, the defect's charge seems to go from +1 to 0, then −1, then −3. (+1/0) lies 3.83 eV above the valence-band top and 1.88 eV below the conduction-band bottom. (0/−1) lies 4.40 eV above the valence-band top and 1.31 eV below the conduction-band bottom. (−1/−3) isn't settled, and came out 4.97 eV above the valence-band top and 0.74 eV below the conduction-band bottom. It takes more than one electron at once (negative U), and there the charge −2 lies 0.43 eV higher.", "Counting from the valence-band top, the study from r²SCAN's energies, in the same gap, has (+1/0) at 4.03 eV; (0/−1) at 4.52 eV; (−1/−3) at 4.97 eV. Not all of that study's levels are settled.", "At a charge of +1, it has 6 O at 1.93 Å, where Sb had 6 O at 1.98 Å. At a charge of 0, with one unpaired electron and 82% of the atoms' spin on one W, it has 6 O at 1.93 to 2.00 Å, where Sb had 6 O at 1.98 Å. At a charge of −1, with two unpaired electrons and 87% of the atoms' spin on one W, it has 6 O at 2.01 to 2.05 Å, where Sb had 6 O at 1.98 Å. At a charge of −3, with two unpaired electrons and 87% of the atoms' spin on one W, it has 6 O at 2.00 to 2.06 Å, where Sb had 6 O at 1.98 Å.", "HSE06 often makes so wide a gap too narrow, by a few tenths of an eV or, in the widest, by over 2 eV, so levels may lie further from one edge or both than is given, and one just inside the true gap may be missed."], "on_the_method": {"known_error": "Twenty donors' levels were 0.13 eV from measured ones on average, but the eight deeper than 0.1 eV were 0.3 off and the worst 1.2."}}, "run_times": {"this_property": ["Our DFT code, r²SCAN single point (20 atoms, 36 k-points): 11 s on 4 vCPUs (Intel Xeon 6975P-C).", "Our DFT code, HSE06 single point with band energies (20 atoms, 24 k-points, bands at 3 k-points): 95 s on 16 vCPUs (Intel Xeon).", "Our DFT code, r²SCAN single point with band energies (20 atoms, 80 k-points, bands at 4 k-points): 30 s on 4 vCPUs (Intel Xeon).", "Our DFT code, r²SCAN DFPT Γ-point phonons, permittivity and Born charges with their ground state (20 atoms, 36 k-points, further k-points of its own for the field's response): 43 s on 16 vCPUs (AMD EPYC).", "pydefect, finite-size charge corrections, 26 runs: 2 to 4 s each on 4 vCPUs, summing to 60 s.", "Its runs, timed or not, include those on the perfect crystal, and the semilocal search for the defect's structures."]}}